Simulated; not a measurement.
{"formula": "Y2AgGe2", "space_group": "C2/m", "property": "relaxed structure and formation energy", "method": {"name": "r²SCAN", "program": "dft", "known_error": "On alloys and other crystals with few anions or none in our tests, it missed measured formation enthalpies by 0.05 eV per atom and volumes by 1.5% on average. Its competing phases and elements may have used any of our builds. Put on one zero, their energies agreed within 0.13 meV per atom in nine of ten, but about one magnetic run in fifty ended in another state."}, "notes": ["A learned potential took the relaxation's first steps, and DFT finished it. No distortion of lower symmetry was looked for, except any that an order of spins or orbitals brings, so the crystal may be unstable against one.", "The hull is built from a list of measured and predicted phases of these elements, in the same method. Most of those were relaxed by a learned potential and then loosely by DFT, which in a few left the potential's cell as it was.", "In our tests the cohesive energies of 22 transition metals missed by 0.4 eV per atom on average, and a compound carries its elements' errors in proportion.", "The states at the Fermi level are averaged over about 0.1 eV.", "A label such as Y1 counts that element's sites, in the structure's order.", "The formation energy is relative to hcp Y (ferromagnetic in r²SCAN, unlike the real metal; the moments lower that metal by about 40 meV per Y atom), fcc Ag and diamond Ge.", "Our list of phases has no other structure of this formula, so none was compared."], "caution": "Some of these results are doubtful; see the notes after them.", "values": {"formation_energy_eV_per_atom": -0.754, "energy_above_hull_meV_per_atom": 69, "cohesive_energy_eV_per_atom": 4.53, "band_gap_eV": 0.0, "states_at_fermi_level_per_eV_per_atom": 0.43, "unenhanced_sommerfeld_coefficient_mJ_per_K2_per_mol_of_atoms": 1.01, "density_g_per_cm3": 6.62, "volume_Å3_per_atom": 21.61, "magnetic_order": "ferromagnetic", "kind_of_order_is_decided_in_this_method": false, "net_moment_μB_per_formula_unit": 0.53, "dimensions_of_bonding": 3, "is_polar": false, "nearest_neighbours_Å": {"Ge–Ge": 2.54, "Ag–Ge": 2.6, "Y–Ge": 2.98}, "neighbours": {"Y1": "6 Ge (2 at 2.98, 2 at 3.05 and 2 at 3.16 Å), 4 Ag (2 at 3.12, 1 at 3.28 and 1 at 3.30 Å) and 5 Y at 3.68 to 3.86 Å [1 more Ge at 3.69 Å]", "Y2": "6 Ge (3 at 2.99, 1 at 3.10 and 2 at 3.22 Å), 2 Ag at 3.32 Å and 7 Y at 3.64 to 3.86 Å", "Ag": "4 Ge (2 at 2.60, 1 at 2.72 and 1 at 2.80 Å) and 6 Y at 3.12 to 3.32 Å", "Ge1": "1 Ge at 2.54 Å, 3 Ag (2 at 2.60 and 1 at 2.80 Å) and 5 Y (1 at 2.99, 2 at 3.05 and 2 at 3.16 Å) [1 more Y at 3.69 Å]", "Ge2": "1 Ge at 2.62 Å, 1 Ag at 2.72 Å and 7 Y at 2.98 to 3.22 Å"}, "shortest_distances_of_other_pairs_Å": {"Ag–Ag": 3.41}, "lowest_mixture_of_other_formulas": [{"formula": "YAgGe", "space_group": "P-62m", "share_of_atoms": 0.6, "formation_energy_eV_per_atom": -0.72, "structure_is_from": "the Materials Project"}, {"formula": "YGe", "space_group": "Cmcm", "share_of_atoms": 0.4, "formation_energy_eV_per_atom": -0.977, "structure_is_from": "the Materials Project"}], "energy_above_that_mixture_meV_per_atom": 69}, "structure": {"cell": {"a": 10.98, "b": 4.313, "c": 10.334, "beta": 117.99}, "sites": [["Y", "4i", 0.0014, 0, 0.179], ["Y", "4i", 0.1875, 0, 0.6015], ["Ag", "4i", 0.2809, 0, 0.1398], ["Ge", "4i", 0.3692, 0, 0.9263], ["Ge", "4i", 0.4737, 0, 0.611]], "relaxed_in": "r²SCAN", "before_relaxation": {"source": "a calculated one from the Alexandria database", "space_group": "C2/m", "cell": {"a": 10.966, "b": 4.363, "c": 10.339, "beta": 117.73}, "sites": [["Y", "4i", 0.0014, 0, 0.1791], ["Y", "4i", 0.1852, 0, 0.6004], ["Ag", "4i", 0.2814, 0, 0.1421], ["Ge", "4i", 0.3682, 0, 0.9257], ["Ge", "4i", 0.4686, 0, 0.6099]]}}, "notes_on_the_results": {"notes": ["The magnetic order is undecided, since a rougher run with opposed spins, which are slight within the atomic spheres, ended near or below parallel spins and wasn't followed up. DFT often gives a metal weak moments that the real one lacks, so this one's may not be real."]}, "run_times": {"relaxation_and_ground_state": ["The learned potential PET-MAD, first guess at the structure, which DFT may not use (10 atoms): 10 s on 4 vCPUs (AMD EPYC).", "r²SCAN single point, 2 runs (10 atoms): 16 s (192 k-points, light settings) and 40 s (60 k-points, spin-polarised) on 4 vCPUs (Intel Xeon).", "r²SCAN single point, 12 runs: from 6 s (10 atoms, 192 k-points, spin-polarised, light settings) to 2.2 min (20 atoms, 96 k-points, spin-polarised, light settings) on 16 vCPUs, summing to 7.4 min.", "r²SCAN relaxation, 2 runs (10 atoms, 200 k-points): 9 s (5 steps) and 56 s (spin-polarised, 6 steps) on 16 vCPUs.", "r²SCAN single point with band energies (10 atoms, 480 k-points, bands at 283 k-points, spin-polarised): 85 s on 16 vCPUs (Intel Xeon).", "Together these used 2.7 vCPU-hours."]}}